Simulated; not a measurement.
{"formula": "BaSr4Au2O8", "space_group": "I4/mmm", "property": "point defect", "of": {"defect": "Li on Sr's site"}, "method": {"name": "HSE06 supercell at one k-point, with the atoms held where r²SCAN left them after a search in PBEsol, and corrected for its size", "program": "VASP 6.6.1, with our DFT code for the band gap and the permittivities, and pydefect 0.10.1 for the correction", "known_error": "Only two deep acceptors' levels were checked, which were 0.06 and 0.13 eV deeper than measured; it binds localised holes less deeply than our study in r²SCAN, by up to 2 eV in the widest gaps."}, "notes": ["Charges from +1 to −1 were calculated, in a supercell of 60 atoms whose images lie 10.7 Å apart. There, at one mean-value k-point, away from Γ, VASP relaxed ten defect structures with PBEsol, and then, with r²SCAN, the best at each charge that the defect held. A relaxation stops, often at its first step in the second functional, once it is predicted to gain under 4 meV more in the first or 8 meV in the second, and that gain is counted. One that runs out of steps may have up to 50 meV left. The size correction (after Kumagai and Oba) uses a static permittivity of 12.4 to 13.4 by axis.", "Only the nearest neighbours are listed, so longer bonds may be left out.", "The remaining notes are on the crystal's structure and ground state.", "In our tests on compounds of Rh, Ir, Pd, Pt or Au with oxygen or a halogen, the gap in r²SCAN was typically 30 to 50% narrower than HSE06's, which may itself be too wide."], "caution": "Some of these results are doubtful; see the notes after them.", "structure": {"cell": {"a": 8.434, "c": 6.584}, "sites": [["Ba", "2a", 0, 0, 0], ["Sr", "8h", 0.2784, 0.2784, 0], ["Au", "4d", 0, 0.5, 0.25], ["O", "16n", 0, 0.2603, 0.2432]], "relaxed_in": "r²SCAN", "starting_structure": "a calculated one, made by putting other elements into a structure from the Materials Project or the Crystallography Open Database and relaxing it with the learned potential PET-OMat"}, "values": {"host_band_gap_eV": 3.02, "stable_charges": [0, -1], "further_charges_may_be_stable": true, "transition_levels": [{"charges": "0/-1", "above_valence_band_eV": 0.37, "below_conduction_band_eV": 2.64}]}, "ground_state": {"method": "r²SCAN", "program": "our DFT code", "energy_above_hull_meV_per_atom": 0, "magnetic_order": "none"}, "notes_on_the_results": {"notes": ["VASP then ran HSE06 on two of the defect's structures and on the perfect cell, with the atoms held. Those are the states that were stable in r²SCAN or might become so, and the hybrid hasn't tested any other charge. The valence-band top is the perfect cell's highest level, moved by r²SCAN's step from its k-point to the true top, and the gap of 3.0 eV is HSE06's by our DFT code. These values leave out spin–orbit coupling, which narrows the ground state's gap by 0.04 eV.", "As the Fermi level rises through the gap, the defect's charge goes from 0 to −1. (0/−1) lies 0.37 eV above the valence-band top and 2.64 eV below the conduction-band bottom. No positive state was found to be stable in the gap (but no starting structure put a second hole into the first one's distortion).", "Counting from the valence-band top, the study from r²SCAN's energies, in the same gap, has (0/−1) at 0.63 eV. That study's energy at a charge of 0 isn't plain r²SCAN's, whose self-interaction tends to spread a carrier. The trapped hole's energy is taken from its orbital, as calculated in the same structure without that carrier.", "At a charge of −1, it has 4 O at 2.23 to 2.27 Å, where Sr had 8 O at 2.54 to 2.85 Å (of which 4 O are now 3.39 to 3.42 Å away), and lies 0.6 Å off the site. At a charge of 0, with one unpaired electron and 49% of the atoms' spin on one O, it has 4 O at 2.01 to 2.63 Å, where Sr had 8 O at 2.54 to 2.85 Å (of which 4 O are now 3.15 to 3.59 Å away), and lies 0.7 Å off the site.", "With self-interaction taken out, the study in r²SCAN traps a hole 0.63 eV from the valence-band top, at a charge of 0. Methods can differ by half an eV or more on such a carrier, even on one structure.", "HSE06 often makes so wide a gap too narrow, by a few tenths of an eV or, in the widest, by over 2 eV, so levels may lie further from one edge or both than is given, and one just inside the true gap may be missed."]}, "run_times": {"this_property": ["Our DFT code, r²SCAN single point (15 atoms, 45 k-points): 9 s on 4 vCPUs (Intel Xeon).", "Our DFT code, HSE06 single point with band energies (15 atoms, 45 k-points, bands at 1 k-point): 44 s on 16 vCPUs (AMD EPYC).", "Our DFT code, r²SCAN single point with band energies (15 atoms, 5×5×5 k-mesh, bands at 4 k-points): 12 s on 4 vCPUs (Intel Xeon).", "Our DFT code, r²SCAN DFPT Γ-point phonons, permittivity and Born charges with their ground state (15 atoms, 4×4×4 k-mesh, further k-points of its own for the field's response): 43 s on 16 vCPUs (AMD EPYC).", "pydefect, finite-size charge corrections, 17 runs: 2 to 3 s each on 4 vCPUs (AMD EPYC), summing to 47 s.", "Its runs, timed or not, include those on the perfect crystal, and the semilocal search for the defect's structures."]}}